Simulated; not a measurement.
{"formula": "Cs2SnP2Se6", "space_group": "P2_1/c", "property": "effective masses", "method": {"name": "r²SCAN+rVV10 without spin–orbit coupling or phonons, as the bare bands' conductivity masses, averaged over each edge's carriers at 300 K", "program": "The DFT code and BoltzTraP2 26.3.1", "known_error": "We have no test on bands as narrow as its holes', whose masses depend strongly on the functional, and whose real carriers often hop as small polarons, while in our tests the electrons' masses of 12 semiconductors were 8% off HSE06's."}, "notes": ["A carrier's mass is the harmonic mean over directions.", "The distance to the next band is the least at one k-point, among the states within 0.1 eV of the edge.", "The remaining notes are on the crystal's structure and ground state.", "The gap in r²SCAN+rVV10 is typically 20 to 30% too narrow, by our tests."], "values": {"electron_mass_mₑ": 1.5, "electron_masses_by_direction_mₑ": {"at 17° from c": 0.97, "along b": 1.3, "at 17° from the normal to the bc plane": 4.0}, "electron_density_of_states_mass_mₑ": 1.6, "effective_density_of_conduction_states_at_300_K_per_cm3": 5.1e+19, "conduction_bottom_at": "Γ", "distance_to_the_next_conduction_band_eV": 0.0, "hole_mass_mₑ": 5.3, "hole_masses_by_direction_mₑ": {"at 3° from the normal to the ab plane": 2.9, "along b": 6.3, "at 3° from a": 15}, "hole_density_of_states_mass_mₑ": 6.6, "effective_density_of_valence_states_at_300_K_per_cm3": 4.3e+20, "valence_top_at": "Γ", "distance_to_the_next_valence_band_eV": 0.0}, "structure": {"cell": {"a": 10.08, "b": 12.77, "c": 11.274, "beta": 94.26}, "sites": [["Cs", "4e", 0.1093, 0.1628, 0.1012], ["Cs", "4e", 0.3426, 0.6549, 0.8418], ["Sn", "4e", 0.2871, 0.0254, 0.7242], ["P", "4e", 0.0165, 0.0408, 0.4125], ["P", "4e", 0.4684, 0.5797, 0.4648], ["Se", "4e", -0.0038, 0.582, 0.7743], ["Se", "4e", 0.1532, 0.65, 0.1138], ["Se", "4e", 0.2073, 0.1163, 0.4279], ["Se", "4e", 0.2484, 0.564, 0.4421], ["Se", "4e", 0.4621, 0.1976, 0.91], ["Se", "4e", 0.4559, 0.0946, 0.2106]], "relaxed_in": "r²SCAN+rVV10", "starting_structure": "a measured one from the Crystallography Open Database"}, "ground_state": {"method": "r²SCAN+rVV10", "program": "dft", "energy_above_hull_meV_per_atom": 0, "magnetic_order": "none"}, "run_times": {"this_property": ["r²SCAN+rVV10 single point with band energies, 7 runs (44 atoms, 8 k-points): from 21 s (bands at 1 k-point) to 10 min (bands at 320 k-points) on 16 vCPUs, summing to 32 min.", "BoltzTraP2, band interpolation and Boltzmann transport (44 atoms, 16 bands, 459 irreducible k-points): 6 s on 4 vCPUs (AMD EPYC).", "Together these used 8.5 vCPU-hours."]}}